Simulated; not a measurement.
{"step": "CH3CH2CH2* → CH3CHCH2* + H*", "face": "Al₃Sc(111)", "about": "Part of a network of reactions for the thermal atomic layer deposition of Al3Sc on itself. The slab was cut from the crystal at rev-vdW-DF2's lattice (a = 4.094 Å), and is 7.3 Å thick, with its lowest 50% of atoms held and Al and Sc outermost. In rev-vdW-DF2 it had the lowest surface energy of 9 endings of 5 low-index faces that aren't polar, each in its smallest cell, at chemical potentials midway between those of the film's equilibria with its two neighbouring solids. In rev-vdW-DF2's tests of this slab with Cl, CO and an adatom, a finer k-mesh than the energies' moved an energy of adsorption by up to 0.03 eV (2.3%), a wider cell (where the site was the same) by 0.04 eV (2.8%), and more held layers by 0.11 eV (7.6%), where the percentages are of those energies' mean size.", "method": "Plane-wave PAW DFT in our DFT code. rev-vdW-DF2 made the structures and vibrations, from starts that learned potentials proposed, and r²SCAN+rVV10, optB88-vdW and RPBE are single points on those structures. optB88-vdW is close kin to rev-vdW-DF2, so their agreement shows little, and RPBE has no dispersion, so it binds large fragments too weakly. A star marks what is adsorbed. Each fragment is alone in its cell on a clean face, where a film that grows is crowded and rough. Energies are electronic, with no zero-point energy unless they say so. The slab is Al48Sc16, with its lowest 32 atoms held, in a cell of 1.16 nm² by 25 Å, with a dipole correction. Its k-mesh is 2×2 shifted for structures and 3×3 shifted for energies, which are extrapolated from a Gaussian smearing of 0.2 eV. Each energy had a search for lower electronic states. rev-vdW-DF2's also tested for a magnet, and the other methods have spin only where it found one. Wavenumbers are with the slab held still, so by the reduced mass the stretch of a bond to one of its atoms is too low, by up to about half where that atom is much the lighter. Reactants and products are each at their lowest found, and apart, from runs that aren't among those timed here. Atoms count as bonded within 1.22 times the sum of their covalent radii plus 0.1 Å, and hollows of different stacking aren't told apart.", "search": "The learned potential PET-MAD began 18 scans and 40 guesses with the bonds half made, and refined the lowest, which it also tried at 24 other places. Another learned potential climbed from 32 copies of the lowest tops. DFT tried 4 of the lowest paths, and a lower one may exist. Moves between sites and conformers are taken to be faster than the step. One calculator jumped between all these structures, which is the likely cause of any warning on its trajectory's energy.", "known_errors": ["Against 15 barriers of small molecules on Ru, Rh, Ir and NiAl, derived from measurements (three are those of functionals that match molecular beams, one of them RPBE), the mean absolute error was 0.41 eV (46% of the mean size) in rev-vdW-DF2, 0.50 (55%) in r²SCAN+rVV10, 0.35 (39%) in optB88-vdW and 0.16 (18%) in RPBE. On average rev-vdW-DF2 put the 7 from the gas 0.56 eV (77%) too low, the 5 splittings on the surface 0.29 eV (31%) too low and the 3 recombinations 0.28 eV (22%) too high. In rev-vdW-DF2, 29 differences between them of over 0.2 eV (0.87 on average) were 58% off, and 86% had the right sign. So rev-vdW-DF2 missed our pass mark (0.2 eV and 25%, with differences under 50% off and 85% right in sign). RPBE met it. Trends between faces are barely tested. No measured case had a halogen, a precursor or a large ligand, or was on Mo or a silicide.", "A random 162 steps were searched again on PET-MAD alone, about three times as hard and from another seed. In rev-vdW-DF2 its top was over 0.1 eV lower (about 14% of a typical barrier) in 24, and that much higher in 11. Only 10 of the lower ones were converged saddles that lead to the products, and those were at most 0.5 eV lower.", "As a test of the program alone, VASP made r²SCAN+rVV10 single points on the same structures for 1099 steps of smaller fragments without spin. Its barriers differed from our DFT code's by a mean 0.004 eV (0.6% of their mean size), and by at most 0.03."], "outcome": "The top is a saddle that was converged on DFT's forces, with a negative curvature along its mode. DFT relaxations from its two sides gave the structures before and after it. Those could stop at 0.05 eV/Å, so either may be a shelf and no true minimum.", "top_above_the_reactants_eV": {"rev-vdW-DF2": 0.75, "r²SCAN+rVV10": 0.85, "optB88-vdW": 0.74, "RPBE": 0.8, "range": "0.11 eV, 14% of their mean size (0.11 eV without RPBE)"}, "reaction_energy_eV": {"rev-vdW-DF2": 0.06, "r²SCAN+rVV10": 0.03, "optB88-vdW": 0.05, "RPBE": 0.3, "range": "0.27 eV, 245% of their mean size (0.03 eV without RPBE)", "signs": "too near zero to tell"}, "rates": {"about": "By transition-state theory, at kT/h over the highest in free energy of the top and the two sides, with no tunnelling, diffusion or count of equivalent paths. Where two fragments meet, a constant is per site, and is to be multiplied by both coverages. The adsorbate's atoms vibrate harmonically on a rigid slab, with imaginary modes and those under 50 cm⁻¹ raised to that, which understates the entropy of what is loosely bound.", "°C": [200, 300, 400], "forward": {"rev-vdW-DF2_zero_point_change_to_the_top_eV": -0.16, "rev-vdW-DF2_prefactor_over_the_top_at_300_°C_per_s": "2.3e+13", "log10_rate_constant_per_s": {"rev-vdW-DF2": [7.0, 8.2, 9.0], "r²SCAN+rVV10": [5.9, 7.3, 8.3], "optB88-vdW": [7.1, 8.3, 9.1], "RPBE": [6.4, 7.7, 8.6], "range": [1.2, 1.0, 0.8], "range_without_RPBE": [1.2, 1.0, 0.8]}}, "backward": {"rev-vdW-DF2_zero_point_change_to_the_top_eV": 0.0, "rev-vdW-DF2_prefactor_over_the_top_at_300_°C_per_s": "1.1e+14", "log10_rate_constant_per_s": {"rev-vdW-DF2": [6.6, 8.0, 8.9], "r²SCAN+rVV10": [5.2, 6.8, 8.0], "optB88-vdW": [6.5, 7.9, 8.9], "RPBE": [8.5, 9.6, 10.3], "range": [3.3, 2.8, 2.3], "range_without_RPBE": [1.4, 1.2, 0.9]}}}, "in_rev-vdW-DF2": {"apart": {"CH3CH2CH2*": "C to 1 Al and 1 Sc; C to 1 Sc; H to 1 Sc (×2)", "CH3CHCH2*": "C to 1 Al and 1 Sc (×2); H to 1 Sc", "H*": "H to 2 Al and 1 Sc"}, "along_the_path": {"before": {"eV_against_the_top_on_the_structures_mesh": -0.74, "parting_C4–H5_Å": 1.13, "bonded": "C to 1 Al and 1 Sc; C to 1 Sc; H to 1 Sc"}, "top": {"eV_against_the_top_on_the_structures_mesh": 0.0, "parting_C4–H5_Å": 1.52, "bonded": "C to 1 Sc (×2); H to 1 Al and 1 Sc"}, "after": {"eV_against_the_top_on_the_structures_mesh": -0.4, "parting_C4–H5_Å": 2.56, "bonded": "H to 2 Al and 1 Sc"}}, "at_the_top": {"bonds_to_the_slab_Å": {"C1–Sc(s)": [2.51], "C4–Sc(s)": [2.66], "H5–Al(s)": [1.96], "H5–Sc(s)": [1.97]}, "own_bonds_Å": {"C1–C4": 1.41, "C4–C7": 1.51}, "bader_charge_e": -0.69, "bader_charges_e": {"C1": -0.26, "C4": -0.07, "C7": 0.03}, "work_function_eV": {"clean": 4.43, "with_it": 4.08}, "d_band_centre_of_the_bonded_atoms_when_clean_eV": 1.95, "largest_move_of_a_slab_atom_Å": 0.2, "wavenumbers_cm-1": "797i 50 59 84 171 228 259 338 416 622 675 774 905 924 1013 1119 1161 1217 1335 1357 1390 1426 1430 1468 2922 2983 2991 3003 3034 3119", "structure_Å": "C1 0.00 0.00 2.41; H2 1.07 0.01 2.62; H3 -0.52 0.95 2.52; C4 -0.72 -1.20 2.56; H5 -1.07 -1.93 1.27; H6 -1.78 -1.09 2.80; C7 -0.05 -2.40 3.21; H8 -0.58 -3.34 3.01; H9 0.99 -2.51 2.86; H10 -0.02 -2.25 4.30; Sc(s) -0.51 -0.52 0.00; Al(s) -2.01 -3.00 -0.07"}}, "run_times": ["a search for a fragment's poses with the learned potential PET-MAD (74 atoms): 736 s on 16 vCPUs (AMD EPYC).", "a search for a step's saddles with the learned potential PET-MAD (74 atoms): 904 s on 16 vCPUs (AMD EPYC).", "rev-vdW-DF2 search for a saddle and its ends in our DFT code, with the learned potential PET-MAD choosing the steps, 2 runs (74 atoms): 439 to 1,230 s each on 16 vCPUs (Intel Xeon).", "rev-vdW-DF2 relaxation of a slab in our DFT code (64 atoms): 17 s on 16 vCPUs (AMD EPYC).", "rev-vdW-DF2 single point on a slab in our DFT code, with a search for lower electronic states, 3 runs (64 to 74 atoms): 14 to 194 s each on 16 vCPUs (AMD EPYC).", "r²SCAN+rVV10 single point on a slab in our DFT code, with a search for lower electronic states, 2 runs (64 to 74 atoms): 59 to 80 s each on 16 vCPUs (AMD EPYC).", "optB88-vdW single point on a slab in our DFT code, with a search for lower electronic states, 2 runs (64 to 74 atoms): 23 to 28 s each on 16 vCPUs (AMD EPYC).", "RPBE single point on a slab in our DFT code, with a search for lower electronic states, 2 runs (64 to 74 atoms): 12 to 21 s each on 16 vCPUs (AMD EPYC).", "searches for saddles and their ends with a learned potential, and not DFT (74 atoms): 14 s on one shared H100.", "rev-vdW-DF2 force constants of an adsorbate by finite differences in our DFT code, 2 runs (74 atoms): 606 to 695 s each on 16 vCPUs (Intel Xeon)."]}